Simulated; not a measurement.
{"formula": "RbK2CrH6", "space_group": "Fm-3m", "property": "refractive index and optical absorption", "method": {"name": "r²SCAN by independent particles, moved to HSE06's gap, without excitons, local fields, phonons or spin–orbit coupling", "program": "dft", "known_error": "We have no test on magnets, and in our tests on 54 other crystals with direct gaps over 1.2 eV, it missed the refractive index measured below the gap by 3% on average."}, "notes": ["In a magnet one shift for all transitions is crude, and those within an ion's own shell, which colour many such crystals, are missing. Its magnetic order, with its orbitals, has less symmetry than the given structure, and so adds to any difference between polarisations. Domains, or warmth, would average that part out.", "HSE06 can open a false gap in a magnetic chalcogenide, pnictide or intermetallic compound of V, Cr, Fe, Co or Ni that is really a metal, or make a real gap far too wide: in one of our tests three times the measured one.", "The onsets share the error of HSE06's gap. In our tests on 44 magnetic insulators of 3d metals, HSE06 missed the measured gap, mostly an edge of absorption, by 0.7 eV on average, and was usually too wide.", "The remaining notes are on the crystal's structure and ground state.", "r²SCAN can choose the wrong magnetic order, or give one to a crystal that really has none."], "caution": "Some of these results are doubtful; see the notes after them.", "values": {"refractive_index_at_long_wavelengths": 1.66, "electronic_permittivity": 2.76, "refractive_index_at_589_nm": 1.69, "abbe_number": 31, "onset_of_direct_absorption_at_1_per_μm_eV": 4.96, "onset_above_band_gap_eV": 0.19, "onset_of_direct_absorption_at_10_per_μm_eV": 5.93, "direct_absorption_at_589_nm_per_μm": 0, "efficiency_of_an_ideal_solar_cell_0.5_μm_thick_by_direct_absorption_percent": 0.0}, "structure": {"cell": {"a": 8.668}, "sites": [["Rb", "4a", 0, 0, 0], ["K", "8c", 0.25, 0.25, 0.25], ["Cr", "4b", 0.5, 0.5, 0.5], ["H", "24e", 0.3004, 0, 0]], "relaxed_in": "r²SCAN", "starting_structure": "a calculated one from the Alexandria database"}, "ground_state": {"method": "r²SCAN", "program": "dft", "energy_above_hull_meV_per_atom": 32, "magnetic_order": "antiferromagnetic"}, "notes_on_the_results": {"notes": ["Every transition is moved up by 1.63 eV, which makes the least direct gap 4.77 eV, as in HSE06. That is also its band gap.", "The transition across r²SCAN's least direct gap is forbidden or nearly so: its Kane energy 2|p|²/m is under 0.01 eV. The first transition at that point whose mean Kane energy is 1 eV or more lies 1.06 eV higher.", "Some polarisation reaches 1 per μm at 4.92 eV, and at 5.17 eV all of them do, a spread of 0.26 eV.", "Up to 12 eV, the mean ε₂, smoothed by 0.1 eV, has peaks of 6.4 at 6.9 eV, 4.5 at 8.1 eV and 1.9 at 10.8 eV.", "The order of its spins splits polarisations that the given structure makes alike, so the spread of the onsets is unsure, and the birefringence may owe something to that order.", "The remaining notes are on the crystal's structure and ground state.", "Without a U, the gap in r²SCAN of a compound with moments on an open d shell can be several times too narrow."]}, "run_times": {"this_property": ["HSE06 single point with band energies (20 atoms, 25 k-points, bands at 3 k-points, spin-polarised): 27 s on 16 vCPUs (Intel Xeon).", "r²SCAN single point with independent-particle optics (20 atoms, 108 k-points, 124 bands, k·p interpolation between the k-points, spin-polarised): 35 s on 16 vCPUs (Intel Xeon).", "r²SCAN single point with independent-particle optics (20 atoms, 108 k-points, 1 k-point for the optics, 44 empty bands, spin-polarised): 11 s on 16 vCPUs (AMD EPYC).", "Together these used 19 vCPU-minutes."]}}